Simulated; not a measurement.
{"formula": "Pu(BH4)2", "space_group": "R-3m", "property": "Bader charges", "method": {"name": "r²SCAN, with Bader's analysis of the density", "program": "our DFT code", "known_error": "In our tests on over 100 crystals, our DFT code's and VASP's mean charges of an element differed by 0.01 e in the median, and by about 0.3 e at most, in perchlorates, where our DFT code's match a calculation with all the electrons."}, "notes": ["A Bader charge is not an oxidation state: in a salt it's usually smaller, and in an alloy it also counts how the atoms share the space.", "Our own script averages the atoms' charges, and gives any maximum of the density on a bond between two like atoms of a non-metal or metalloid to those atoms.", "Electrons between the atoms, as in an electride, count as an atom's unless the density has a maximum there.", "The values leave out spin–orbit coupling.", "The remaining notes are on the crystal's structure and ground state.", "A partly filled 5f shell has several states in r²SCAN, and a calculation can end in one that is up to 0.1 eV per atom above the lowest, with another gap and another ranking of the magnetic orders. In our tests, r²SCAN's volumes for metals with moments on plutonium ran from 6% too small to 10% too large.", "The ground state's moments on plutonium are the spins alone, without the orbital moments that spin–orbit coupling brings. The real moments on plutonium, and their order, may be quite different, and in many such metals they vanish.", "DFT can miss strong correlation in the 5f bands of plutonium, so the real states at the Fermi level may be quite different.", "r²SCAN can give a metal moments that are too large, or that the real one lacks, and can choose the wrong order."], "caution": "The crystal's structure or ground state is in some doubt; see the notes after the results.", "values": {"mean_charges_e": {"Pu": 1.6, "B": 1.81, "H": -0.65}, "mean_basin_volumes_Å3": {"Pu": 21.2, "B": 3.3, "H": 8.0}}, "structure": {"cell": {"a": 4.56, "c": 15.386}, "sites": [["Pu", "3a", 0, 0, 0], ["B", "6c", 0, 0, 0.2344], ["H", "6c", 0, 0, 0.1562], ["H", "18h", 0.1481, 0.8519, 0.2597]], "relaxed_in": "r²SCAN", "starting_structure": "a calculated one from the Alexandria database"}, "ground_state": {"method": "r²SCAN", "program": "our DFT code", "energy_above_hull_meV_per_atom": 48, "magnetic_order": "ferromagnetic", "kind_of_order_is_decided_in_this_method": false}, "notes_on_the_results": {"notes": ["The remaining notes are on the crystal's structure and ground state.", "The magnetic order is undecided, since the lowest states are too close to rank with confidence.", "The gap depends on the order: in r²SCAN and on the same k-points, another state, with opposed spins and no net moment, has a gap of 0.31 eV.", "The ground state's bands, in r²SCAN, touch or overlap only slightly, and that functional can close a real gap.", "Spin–orbit coupling takes the ground state's density of states at the Fermi level from 0.02 to 0.12 per eV per atom."]}, "run_times": {"this_property": ["Our DFT code, r²SCAN single point with Bader charges (11 atoms, 1,350 k-points, spin-polarised): 9 s on 16 vCPUs (AMD EPYC)."]}}